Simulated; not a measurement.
{"formula": "SrAgZnGe2", "space_group": "I-4m2", "property": "optical response and colour of a metal", "method": {"name": "r²SCAN", "program": "dft", "known_error": "In our tests on 21 metals, its reflectance near 633 nm missed the measured one by 4 percentage points in the median, but by 19 to 28 in copper, TiN and AuAl₂, and in an earlier test by 38 in VN."}, "notes": ["The spectrum is that of independent particles, without local fields or spin–orbit coupling. The free electrons' damping isn't calculated, but taken as 0.1 eV. The transitions between bands are smeared by 0.1 eV, and their lifetimes, which would smooth peaks and dips, are left out.", "A reflectance is a flat surface's at normal incidence, and the colour is that of its mirror reflection in daylight. They and ε are means over polarisations. The film is free-standing and has that mean ε, and the sunlight is AM1.5G. The sphere is far smaller than the wavelength, and a value for a range is a mean over photon energy.", "r²SCAN puts the filled d bands of Ag too high, so any transitions from them begin too low, in a true metal by some tenths of an eV.", "The lowest plasmon is taken as the first energy at which ε₁ rises through zero with an ε₂ under 2, or under 5 if that zero is sharp. The strongest peak of energy loss can lie far higher. Over 8 eV ε₁ often grazes zero, so the plasmon can be many eV wide, and another zero could have counted. Its energy hasn't been tested against measurement."], "structure": {"cell": {"a": 4.377, "c": 10.887}, "sites": [["Sr", "2a", 0, 0, 0], ["Ag", "2c", 0, 0.5, 0.25], ["Zn", "2d", 0, 0.5, 0.75], ["Ge", "4e", 0, 0, 0.3852]], "relaxed_in": "r²SCAN", "starting_structure": "a calculated one from the Open Quantum Materials Database"}, "values": {"unscreened_plasma_energy_of_free_electrons_eV": 4.64, "least_unscreened_plasma_energy_over_polarisations_eV": 4.32, "polarisation_of_plasmon_and_onset": "across c", "lowest_plasmon_eV": 13.41, "interband_onset_eV": null, "reflectance_percent": {"450 nm": 51, "550 nm": 46, "633 nm": 44, "650 nm": 43}, "permittivity_at_633_nm": {"ε1": 2.8, "ε2": 15}, "interband_ε2": {"0.5 eV": 8.9, "0.75 eV": 12, "1 eV": 12, "1.25 eV": 12, "1.5 eV": 21, "2 eV": 15, "3 eV": 15, "5 eV": 6.8}, "colour_CIELAB": {"L*": 73, "a*": 2, "b*": -4, "C*": 5}, "sunlight_absorbed_by_an_opaque_piece_percent": 49, "daylight_through_a_10_nm_film_percent": 31, "width_of_hyperbolic_range_eV": 0.0, "absorption_of_a_small_sphere_in_water_um2_per_um3": {"400 to 700 nm": 12, "700 to 1350 nm": 9.1}, "mean_interband_ε2_from_800_to_2500_nm": 13}, "ground_state": {"method": "r²SCAN", "program": "dft", "energy_above_hull_meV_per_atom": 0, "magnetic_order": "none"}, "notes_on_the_results": {"notes": ["The free electrons' plasma energy is 4.64 eV (4.8 across c and 4.3 along c). The plasmon is given for light polarised across c, where the crystal conducts best. That polarisation's ε₁ first rises through zero at 1.29 eV, but with an ε₂ of 7.5 that is too damped to count as a plasmon. The lowest zero that is sharp, or has little loss, is the plasmon at 13.41 eV.", "Up to 8 eV, the mean ε₂ of the transitions between bands has local peaks of 21 at 1.6 eV and 16 at 2.8 eV. For light polarised across c, the ε₂ of the transitions between bands is already over 1 at 0.3 eV, the lowest energy that is looked at, so no onset is given. A clear window, in which it stays under 1 just above the plasmon, is looked for only where the plasmon lies under 5 eV.", "At 633 nm, by axis, ε is 8.3 + 8.1i across c and −8.4 + 30i along c. Depending on the polarisation, it reflects 33% across c and 65% along c, a contrast of 32 points.", "Between 0.5 and 5 eV, a small sphere of it in water absorbs with its most prominent peak at 1.19 eV, where its cross-section for each volume is 12 μm² per μm³ and ε is −2.8 + 7.4i for the polarisation that absorbs most. By 5 eV that cross-section has risen further, to 82. The sphere's plasmon needs ε₁ near −3.5 and a small ε₂.", "From 1.66 eV to 3.64 eV, ε₁ is negative for one polarisation and positive for another, and that is the widest of several such stretches. But to count as hyperbolic it has to be larger in size than ε₂ in both, and no such range is 0.05 eV wide. Within that stretch it comes nearest at 2.76 eV, where ε is 9.7 + 17i across c and −7.2 + 13i along c."]}, "run_times": {"this_property": ["r²SCAN single point with independent-particle optics (5 atoms, 576 k-points, 71 bands, k·p interpolation between the k-points): 39 s on 4 vCPUs (AMD EPYC)."]}}